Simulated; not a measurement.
{"formula": "La2CoSnO6", "space_group": "P2_1/c", "property": "effective masses", "method": {"name": "r²SCAN+U without spin–orbit coupling or phonons, as the bare bands' conductivity masses, averaged over each edge's carriers at 300 K", "program": "The DFT code and BoltzTraP2 26.3.1"}, "notes": ["A carrier's mass is the harmonic mean over directions.", "The distance to the next band is the least at one k-point, among the states within 0.1 eV of the edge.", "The masses are averaged over magnetic domains.", "The moments are held in their order, which a real crystal may have lost at 300 K. Another order, even of nearly the same energy, can halve or double a heavy mass.", "Values are capped at 50 mₑ. A heavier mass is only rough, and the interpolation's noise can make it far too light.", "These masses can depend strongly on the U, and with the same U two codes differed by a quarter in one of our tests. Real carriers in such a crystal may hop as small polarons, which are left out.", "The remaining notes are on the crystal's structure and ground state.", "In our tests on oxides, the gap in r²SCAN with a U missed measured ones by 0.5 eV on average, and was about as often too wide as too narrow.", "r²SCAN+U can choose the wrong magnetic order, or give one to a crystal that really has none."], "caution": "Some of these results are doubtful; see the notes after them.", "values": {"electron_mass_mₑ": "over 50", "electron_masses_by_direction_mₑ": {"at 7° from a": "over 50", "along b": "over 50", "at 7° from the normal to the ab plane": "over 50"}, "electron_density_of_states_mass_mₑ": 27, "effective_density_of_conduction_states_at_300_K_per_cm3": 3.5e+21, "distance_to_the_next_conduction_band_of_its_spin_eV": 0.0, "hole_mass_mₑ": 3.9, "hole_masses_by_direction_mₑ": {"at 15° from the normal to the ab plane": 3.0, "along b": 3.9, "at 15° from a": 5.5}, "hole_density_of_states_mass_mₑ": 3.8, "effective_density_of_valence_states_at_300_K_per_cm3": 1.9e+20, "distance_to_the_next_valence_band_of_its_spin_eV": 0.01}, "structure": {"cell": {"a": 5.645, "b": 5.79, "c": 9.808, "beta": 124.94}, "sites": [["La", "4e", 0.2368, 0.0489, 0.7496], ["Co", "2a", 0, 0, 0], ["Sn", "2d", 0.5, 0, 0.5], ["O", "4e", 0.158, 0.2013, 0.4506], ["O", "4e", 0.2486, 0.7087, 0.4475], ["O", "4e", 0.3493, 0.0305, 0.2532]], "relaxed_in": "r²SCAN+U (U = 2.3 eV on Co)", "starting_structure": "a calculated one from the Alexandria database"}, "ground_state": {"method": "r²SCAN+U", "program": "dft", "energy_above_hull_meV_per_atom": 0, "magnetic_order": "antiferromagnetic"}, "notes_on_the_results": {"notes": ["Electrons: 80 mₑ at 7° from a, 98 along b and 310 at 7° from the normal to the ab plane, with a harmonic mean of 120. Their density-of-states mass, with all bands and valleys, is 27.1 mₑ. At the edge's own wavevector, the next band of its spin lies 0.02 eV higher. Among the states within 0.1 eV of the edge, that vertical distance falls to zero.", "The magnetic cell is twice as large as the crystal's primitive cell. That folds the bands, so the next band can be the same one, brought from another wavevector."], "on_the_method": {"known_error": "We have no test on magnets or on bands as narrow as its electrons' and holes', whose masses depend strongly on the functional and the U, and whose real carriers often hop as small polarons."}}, "run_times": {"this_property": ["r²SCAN+U single point with band energies, 8 runs (40 atoms, 96 k-points, spin-polarised): from 1.8 min (bands at 50 k-points) to 4.5 min (bands at 160 k-points) on 16 vCPUs, summing to 28 min.", "BoltzTraP2, band interpolation and Boltzmann transport (40 atoms, 20 bands, 482 irreducible k-points): 7 s on 4 vCPUs (AMD EPYC).", "Together these used 7.4 vCPU-hours."]}}